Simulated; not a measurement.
{"formula": "Hg·NH3", "space_group": "Aem2", "property": "orbital make-up of the electronic states", "method": {"name": "r²SCAN+rVV10, with Löwdin's projections of the states", "program": "our DFT code", "known_error": "In our tests on 61 crystals, our DFT code and VASP agreed within 0.05 eV on a centre and 1 point on a share nine times in ten, but another choice of orbitals often changes a share by 10 to 60% of itself, and typically moves a centre by 0.1 eV, or by 0.3 for an early metal's d and 0.7 for a metal's p."}, "notes": ["Our DFT code projects the states on free atoms' orbitals, made orthogonal by Löwdin's method, and our own script averages over energy, so counts and shares are approximate.", "A shell's centre is the mean energy of the middle 80% of its filled states, over all its element's atoms, and its marks are the means around their 10% and 90% points. Its count includes its share of the bonds, so a formally empty shell has one too.", "What a shell has below the lowest energy that is counted, as in the 2s bands of N, O and F, is left out, so its count can be short.", "Energies are from the Fermi level, and states are counted down to −12 eV, or −17 for Hg 5d. A shell may have gaps between its marks, so its centre is a mean and needn't be a level. Weight in a distant band can pull a mark far out, and the centre too.", "Densities of states are of both spins, and are converged to about 5%, except beside narrow peaks and in dips. Those at the Fermi level are averaged over about 0.1 eV, so beside a steep edge they take in its tail.", "These states are calculated without spin–orbit coupling, which would split Hg 5d."], "caution": "Some of these results are doubtful; see the notes after them.", "structure": {"cell": {"a": 11.291, "b": 4.837, "c": 4.177}, "sites": [["Hg", "4c", 0.1153, 0.25, 0], ["N", "4c", 0.3813, 0.25, 0.4246], ["H", "4c", 0.4703, 0.25, 0.4646], ["H", "8d", 0.3502, 0.0813, 0.5444]], "relaxed_in": "r²SCAN+rVV10", "starting_structure": "a calculated one from the Alexandria database"}, "values": {"filled_shells": {"Hg 5d": {"electrons_per_atom": 10.0, "centre_eV": -7.0, "lower_mark_eV": -7.6, "upper_mark_eV": -6.5}, "N 2p": {"electrons_per_atom": 4.4, "centre_eV": -6.4, "lower_mark_eV": -8.8, "upper_mark_eV": -3.0}, "H 1s": {"electrons_per_atom": 0.5, "centre_eV": -8.25, "lower_mark_eV": -8.9, "upper_mark_eV": -6.9}}, "states_at_the_fermi_level_per_eV_per_atom": 0.052, "mean_states_per_eV_per_atom_in_ranges_from_the_fermi_level": {"−1.5 to 0 eV": 0.033, "−0.3 to 0 eV": 0.028, "0 to 0.3 eV": 0.05, "0 to 1.5 eV": 0.083}, "shares_at_the_fermi_level_percent": {"H 1s": 3, "N 2p": 1, "Hg 5d": 1, "the rest": 95}, "states_at_the_fermi_level_per_eV_per_atom_of_its_element": {"Hg 5d": 0.001, "N 2p": 0.002, "H 1s": 0.003}}, "ground_state": {"method": "r²SCAN+rVV10", "program": "our DFT code", "energy_above_hull_meV_per_atom": 45, "magnetic_order": "none"}, "notes_on_the_results": {"notes": ["Within 1.5 eV of the Fermi level the density of states, per eV and atom and averaged over about 0.1 eV, is highest (0.12) at the upper end of that range. Within 1.5 eV of the Fermi level it is lowest (0.014) at −0.25 eV.", "The rest of the states lies in shells that aren't named, such as most elements' outer s, or in no orbital, as between the atoms. At the Fermi level it is so large that the named shells are a poor description. Most metals' empty p shells aren't projected on, so their neighbours' counts and shares take in part of that weight.", "The remaining notes are on the crystal's structure and ground state.", "The crystal's relaxation moved far from the starting structure."]}, "run_times": {"this_property": ["Our DFT code, r²SCAN+rVV10 single point with density of states (10 atoms, 484 k-points, 2,646-point k-mesh for the density of states): 26 s on 16 vCPUs (Intel Xeon)."]}}